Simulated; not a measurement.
{"material": "amorphous SiO₂/largely crystalline HfO₂ with an oxide layer of 50% Ga and 50% Li", "family": "dipole layers between amorphous silica and largely crystalline hafnia", "design": {"dopant": "Li", "codopant": "Ga", "share": 50}, "added_cations_1e14_per_cm2": {"Ga": 3.63, "Li": 3.63}, "method": "Learned potentials made this structure. NEP89 quenched the two films, and PET-MAD relaxed them, and then, with every mass set to 25 u, melted the middle of the stack at 5000 K, held it at 3200 K for 4.5 ps, cooled it to 1400 K in 9 ps and then to 100 K, and relaxed it. r²SCAN at 500 eV (PAW, Γ point, dipole correction) then relaxed it for up to 12 steps, towards 0.12 eV/Å. Atoms tagged 0 stayed where the potentials put them, and those tagged 2 moved as one body. The undoped stacks' and crystalline oxides' values were calculated beforehand in the DFT code, with the same PAW files. A threshold shift is the vacuum step of a blank, which is the same stack with a layer of HfO₂, less this stack's.", "check_against_measurements": "This method missed its check: for six elements, differences between mean shifts were 0.32 V off, where 0.25 was allowed and predicting no change gives 0.44. That supports a large change's direction, and not its size. The other quantities are unchecked. No measured shift was compared for Ga. No measured shift was compared for Li.", "limits": "There is no silicon channel, gate metal or fixed charge, and the layer was put at the interface by hand. The potentials have no explicit long-range electrostatics. PET-MAD's energies favour large dipoles more than r²SCAN's do, so it probably exaggerates differences between layers. The slab's free faces can set its gap. The melt's height is fixed by an assumed volume for each oxide, which the added thickness mostly repeats.", "note": "This is one small glass. Its step scatters from glass to glass by 0.6 to 1.2 V, depending on the layer, so only the mean of many is a prediction. A state's shares are as the DFT code divides it among the atoms, and another division would give other shares.", "zero_of_the_shifts": "The blank only adds HfO₂ to HfO₂, which should shift nothing, yet its vacuum step lies 0.26 ± 0.05 V from that of the stack with no layer, for an unknown cause. So the zero of these shifts is unsure by about that much, and those from the blank were mostly more negative than the measured ones.", "threshold_shift_of_all_cells_V": {"mean": -0.603, "standard_error": 0.082, "cells": 127, "mean_from_the_stack_with_no_layer": -0.336}, "r2SCAN": {"vacuum_step_hafnia_less_silica_eV": -1.289, "slab_gap_eV": 3.245, "highest_filled_state_shares": {"Si": 0.04, "O": 0.93, "Hf": 0.0, "Li": 0.02, "Ga": 0.0}, "lowest_empty_state_shares": {"Si": 0.0, "O": 0.41, "Hf": 0.58, "Li": 0.01, "Ga": 0.0}, "threshold_shift_V": -0.129, "largest_force_left_eV_per_angstrom": 0.129, "dopants": {"Ga": {"effective_coordination_number": 3.88, "oxygen_bond_angstrom": 1.837, "share_of_its_oxygens_on_Si": 0.64, "share_of_its_oxygens_on_Hf": 0.43}, "Li": {"effective_coordination_number": 3.3, "oxygen_bond_angstrom": 1.933, "share_of_its_oxygens_on_Si": 0.67, "share_of_its_oxygens_on_Hf": 0.33}}, "Si_O_Si_bridges": 40, "oxygens_on_one_Si": 16, "O_O_bonds": 0}, "structure_from_the_learned_potentials": {"cell_angstrom": [10.5, 10.5, 28.0], "elements": "Si O O Si Si Si Si O O Si Si O Si O O O O O O Si O O Si O O O O Si O Si O Si O O O O O O Si O O O Si O Si O Si Si O Si O Si Si O O Si O O O O O O O Si O Si O O O O O O O O O Hf Hf Hf O O O Hf O Hf O Hf O Hf Hf Hf O O O Hf O O Hf Hf O O Hf Hf O O O Hf O O Hf O O Hf O O O O O Hf Hf O O Hf O O Hf O O Hf Hf O O O O O O O O O O O Hf O O O Li O O Li O O Ga Ga O O Li O Li O Ga Ga", "tags": "0001100000110101011101100110010111110111010011111000110111100100101010101212122222122221221121121121212111221112112121221122122221112112112111221111111111111111", "positions_angstrom": [[0.76, 0.581, 5.925], [4.452, 4.374, 8.091], [8.65, 3.185, 6.814], [2.58, 3.792, 11.78], [10.1, 4.787, 10.574], [4.683, 7.5, 6.625], [5.706, 1.906, 6.018], [0.191, 9.733, 6.632], [2.17, 0.05, 5.273], [8.631, 1.666, 6.225], [6.431, 6.678, 10.648], [4.949, 6.417, 9.999], [9.533, 9.768, 7.775], [2.006, 6.194, 17.233], [4.379, 6.017, 6.012], [9.092, 3.812, 11.458], [1.183, 1.844, 6.851], [0.834, 1.318, 10.25], [7.098, 3.396, 13.114], [7.491, 3.799, 11.608], [5.341, 3.475, 5.753], [5.956, 0.25, 9.61], [4.073, 5.275, 14.214], [3.704, 10.429, 7.528], [3.813, 7.754, 7.981], [2.435, 10.226, 11.53], [9.921, 6.305, 10.848], [9.352, 4.511, 7.418], [2.787, 3.875, 6.114], [2.624, 7.113, 15.955], [4.206, 8.718, 5.634], [7.504, 9.727, 15.119], [10.254, 9.752, 9.205], [6.654, 6.588, 17.213], [7.029, 0.805, 15.016], [6.745, 2.71, 10.554], [7.197, 1.58, 5.475], [6.519, 7.806, 11.761], [3.133, 4.45, 9.118], [4.628, 4.689, 15.618], [8.646, 0.603, 7.468], [3.698, 4.058, 10.575], [1.56, 3.396, 7.062], [2.054, 3.38, 8.607], [3.608, 7.134, 9.455], [1.145, 4.319, 11.211], [2.697, 8.707, 12.024], [2.384, 1.088, 10.752], [3.181, 8.175, 10.533], [7.62, 7.162, 7.773], [9.89, 1.242, 5.232], [4.726, 0.668, 8.558], [7.037, 1.065, 10.575], [2.595, 2.191, 11.941], [8.622, 8.436, 7.77], [10.035, 0.336, 10.394], [7.297, 6.956, 9.32], [3.58, 1.236, 9.623], [3.214, 4.343, 13.158], [9.582, 4.357, 9.014], [0.354, 4.46, 6.783], [1.504, 8.203, 15.712], [4.675, 0.869, 5.298], [4.265, 4.461, 6.467], [8.592, 1.02, 10.094], [3.661, 10.243, 5.903], [2.532, 5.936, 9.156], [8.454, 5.859, 7.189], [1.434, 7.875, 12.465], [5.608, 1.663, 7.635], [6.778, 5.15, 11.102], [6.298, 7.531, 6.886], [4.774, 2.842, 17.867], [6.315, 1.498, 22.766], [7.266, 8.483, 18.884], [4.877, 1.496, 21.24], [2.572, 0.764, 15.092], [10.133, 4.992, 21.236], [5.989, 10.245, 20.953], [8.76, 4.991, 22.704], [3.464, 6.752, 20.76], [10.127, 1.496, 21.237], [1.259, 2.122, 15.629], [4.875, 8.498, 21.246], [3.462, 10.25, 20.757], [7.462, 10.245, 22.338], [8.722, 3.236, 20.752], [3.32, 6.855, 18.727], [7.465, 6.744, 22.338], [7.466, 3.241, 22.336], [9.704, 3.028, 16.979], [1.572, 3.604, 17.929], [3.504, 8.502, 22.718], [0.316, 4.929, 17.172], [3.997, 7.558, 16.744], [8.715, 6.746, 20.753], [3.24, 10.152, 18.595], [8.52, 10.208, 18.629], [1.063, 8.497, 22.765], [9.785, 4.979, 18.988], [2.212, 6.746, 22.342], [8.335, 3.096, 18.519], [5.998, 3.245, 20.944], [9.847, 1.546, 19.133], [10.062, 10.355, 17.262], [5.758, 1.602, 16.71], [0.749, 3.244, 20.945], [6.321, 4.992, 22.766], [0.886, 1.716, 17.706], [3.91, 8.787, 13.112], [2.154, 0.032, 16.897], [2.214, 3.244, 22.339], [7.291, 1.323, 18.456], [1.994, 8.521, 18.662], [0.742, 6.746, 20.952], [4.608, 8.382, 19.088], [0.74, 10.247, 20.951], [8.291, 6.632, 18.648], [2.21, 10.247, 22.342], [8.756, 8.496, 22.708], [4.392, 1.499, 15.28], [5.932, 8.444, 17.314], [3.505, 1.497, 22.714], [3.471, 3.243, 20.756], [5.685, 4.632, 17.338], [5.99, 6.747, 20.954], [1.069, 4.994, 22.765], [10.126, 8.497, 21.238], [4.882, 4.994, 21.241], [9.734, 6.86, 17.172], [8.872, 9.419, 14.385], [9.805, 8.505, 19.143], [8.712, 10.247, 20.751], [4.483, 5.271, 18.946], [4.963, 10.366, 17.54], [6.316, 8.495, 22.768], [2.353, 1.339, 19.038], [1.333, 10.44, 13.913], [1.063, 1.5, 22.766], [9.41, 1.732, 13.894], [0.405, 8.568, 17.366], [5.194, 6.136, 13.501], [3.509, 4.995, 22.71], [8.756, 1.491, 22.711], [1.095, 6.431, 13.495], [7.266, 4.805, 18.836], [0.083, 4.711, 15.171], [3.177, 3.183, 18.852], [7.055, 3.265, 16.753], [6.979, 0.613, 12.125], [10.114, 10.434, 13.507], [7.536, 1.697, 13.49], [2.795, 6.253, 14.637], [6.258, 8.679, 14.888], [10.416, 7.951, 11.34], [7.569, 9.596, 16.759], [5.587, 4.061, 9.849], [9.935, 10.01, 11.758], [5.496, 7.921, 13.281], [10.187, 2.959, 15.017]]}, "structure_after_r2SCAN": {"cell_angstrom": [10.5, 10.5, 28.0], "elements": "Si O O Si Si Si Si O O Si Si O Si O O O O O O Si O O Si O O O O Si O Si O Si O O O O O O Si O O O Si O Si O Si Si O Si O Si Si O O Si O O O O O O O Si O Si O O O O O O O O O Hf Hf Hf O O O Hf O Hf O Hf O Hf Hf Hf O O O Hf O O Hf Hf O O Hf Hf O O O Hf O O Hf O O Hf O O O O O Hf Hf O O Hf O O Hf O O Hf Hf O O O O O O O O O O O Hf O O O Li O O Li O O Ga Ga O O Li O Li O Ga Ga", "tags": "0001100000110101011101100110010111110111010011111000110111100100101010101212122222122221221121121121212111221112112121221122122221112112112111221111111111111111", "positions_angstrom": [[0.76, 0.581, 5.925], [4.452, 4.374, 8.091], [8.65, 3.185, 6.814], [2.492, 3.634, 11.734], [10.017, 4.648, 10.605], [4.683, 7.5, 6.625], [5.706, 1.906, 6.018], [0.191, 9.733, 6.632], [2.17, 0.05, 5.273], [8.631, 1.666, 6.225], [6.423, 6.606, 10.618], [5.02, 6.252, 9.835], [9.533, 9.768, 7.775], [1.561, 5.957, 17.029], [4.379, 6.017, 6.012], [9.011, 3.626, 11.422], [1.183, 1.844, 6.851], [0.707, 1.327, 10.203], [6.98, 3.294, 13.106], [7.412, 3.693, 11.612], [5.341, 3.475, 5.753], [5.914, 0.166, 9.57], [3.768, 5.208, 14.117], [3.704, 10.429, 7.528], [3.813, 7.754, 7.981], [2.244, 10.067, 11.206], [9.843, 6.129, 11.082], [9.352, 4.511, 7.418], [2.787, 3.875, 6.114], [2.156, 6.925, 15.776], [4.206, 8.718, 5.634], [7.172, 9.542, 15.037], [10.239, 9.718, 9.204], [6.205, 6.376, 17.099], [6.705, 0.623, 14.953], [6.638, 2.642, 10.546], [7.197, 1.58, 5.475], [6.342, 7.733, 11.729], [3.133, 4.441, 9.12], [4.287, 4.626, 15.525], [8.646, 0.603, 7.468], [3.639, 3.997, 10.585], [1.56, 3.396, 7.062], [2.054, 3.38, 8.607], [3.677, 7.075, 9.439], [1.063, 4.199, 11.188], [2.566, 8.646, 11.907], [2.281, 1.017, 10.618], [3.448, 8.048, 10.636], [7.62, 7.162, 7.773], [9.89, 1.242, 5.232], [4.726, 0.668, 8.558], [6.951, 0.998, 10.55], [2.513, 2.037, 11.861], [8.622, 8.436, 7.77], [9.942, 0.303, 10.379], [7.357, 6.952, 9.344], [3.545, 1.243, 9.58], [3.034, 4.13, 13.144], [9.582, 4.357, 9.014], [0.354, 4.46, 6.783], [1.002, 7.988, 15.564], [4.675, 0.869, 5.298], [4.265, 4.461, 6.467], [8.501, 0.981, 10.066], [3.661, 10.243, 5.903], [2.538, 5.93, 9.179], [8.454, 5.859, 7.189], [1.293, 7.765, 12.14], [5.608, 1.663, 7.635], [6.799, 5.094, 11.108], [6.298, 7.531, 6.886], [4.302, 2.628, 17.702], [5.766, 1.242, 22.628], [6.76, 8.267, 18.771], [4.328, 1.24, 21.103], [2.23, 0.5, 14.996], [9.583, 4.736, 21.098], [5.44, 9.989, 20.816], [8.21, 4.735, 22.567], [2.914, 6.496, 20.623], [9.578, 1.24, 21.1], [0.895, 1.855, 15.532], [4.325, 8.242, 21.108], [2.912, 9.994, 20.62], [6.913, 9.989, 22.201], [8.172, 2.98, 20.615], [2.825, 6.61, 18.57], [6.916, 6.488, 22.201], [6.916, 2.985, 22.199], [9.262, 2.782, 16.827], [1.088, 3.382, 17.836], [2.954, 8.246, 22.58], [-0.138, 4.708, 17.026], [3.498, 7.415, 16.615], [8.166, 6.49, 20.616], [2.776, 9.878, 18.446], [8.052, 9.986, 18.501], [0.514, 8.241, 22.628], [9.284, 4.717, 18.848], [1.663, 6.49, 22.205], [7.884, 2.881, 18.379], [5.449, 2.989, 20.807], [9.366, 1.314, 19.002], [9.633, 10.132, 17.161], [5.334, 1.38, 16.608], [0.199, 2.988, 20.808], [5.771, 4.736, 22.628], [0.445, 1.478, 17.586], [3.642, 8.829, 13.126], [1.723, -0.254, 16.765], [1.665, 2.988, 22.202], [6.827, 1.096, 18.33], [1.487, 8.26, 18.543], [0.192, 6.49, 20.815], [4.108, 8.127, 18.958], [0.19, 9.991, 20.814], [7.807, 6.415, 18.512], [1.661, 9.991, 22.204], [8.206, 8.24, 22.571], [4.033, 1.267, 15.128], [5.476, 8.229, 17.179], [2.956, 1.241, 22.577], [2.921, 2.987, 20.619], [5.246, 4.417, 17.256], [5.441, 6.491, 20.817], [0.519, 4.738, 22.628], [9.577, 8.241, 21.1], [4.332, 4.738, 21.104], [9.269, 6.607, 17.047], [8.561, 9.243, 14.327], [9.285, 8.244, 18.998], [8.162, 9.991, 20.614], [3.981, 5.029, 18.826], [4.524, 10.142, 17.436], [5.766, 8.239, 22.631], [1.915, 1.089, 18.888], [1.083, 10.249, 13.687], [0.513, 1.244, 22.629], [9.122, 1.504, 13.796], [-0.074, 8.324, 17.23], [4.856, 6.066, 13.348], [2.96, 4.739, 22.573], [8.206, 1.235, 22.574], [0.567, 6.217, 12.639], [6.784, 4.579, 18.737], [-0.293, 4.474, 15.053], [2.705, 2.956, 18.704], [6.616, 3.051, 16.648], [6.81, 0.493, 12.067], [9.823, 10.232, 13.442], [7.256, 1.553, 13.47], [2.449, 6.142, 14.44], [5.926, 8.508, 14.786], [10.264, 7.944, 11.069], [7.174, 9.354, 16.667], [5.536, 4.078, 9.877], [9.743, 9.889, 11.671], [5.19, 7.843, 13.162], [9.858, 2.73, 14.912]]}, "run_times": ["melt and quench of 2 cells with the learned potential PET-MAD, 64 runs (160 atoms): 3,092 to 6,317 s each on 4 vCPUs (AMD EPYC, Intel Xeon).", "r²SCAN relaxation, 128 runs (160 atoms): 94 to 675 s each on 16 vCPUs (AMD EPYC, Intel Xeon).", "HSE06 single point, 4 runs (160 atoms): 408 to 799 s each on 16 vCPUs (AMD EPYC, Intel Xeon)."]}